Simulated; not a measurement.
{"material": "P4₁2₁2 Ti₅Si₄(001) on P6/mmm VB₂(10-12)", "family": "joints between two conductors", "design": {"substrate": "VB2", "film": "Ti5Si4", "fit": 1}, "method": "One abrupt interface between two stoichiometric slabs in vacuum, at 0 K, with the film strained to the substrate. Indices are on the axes of each space group's standard setting. Each crystal was relaxed beforehand in r²SCAN+rVV10 in VASP. The learned potential PET-MAD ranked its faces and endings, and with D3 chose the arrangement, and but for magnetic metals and some other magnets set the film's thinning and inner displacements and each slab's far face, which DFT holds as they are. r²SCAN+rVV10 in our DFT code (PAW, 480 eV, dipole correction) relaxed up to 6 Å on each side of the interface, and the same atoms of each slab alone, for up to three pairs of endings. The values are those of the pair with the highest work of separation less the cost of its two cuts, which is the potential's less what the bare slabs gain in DFT.", "check_against_measurements": {"summary": "The works were compared with published values for 30 pairs. The 6 pairs of solid elements, whose values rest on estimated surface energies, were 0.27 J/m² off (root mean square), but the 24 of a metal on a carbide, nitride or boride, mostly measured as liquid drops and then raised by 28% (the median by which the solid metals' calculated surface energies exceed their liquids' measured surface tensions), were 1.3 J/m² too high on average, and their differences hardly beat predicting none (1.15 against 1.26 J/m²). The work functions of 41 faces, nearly all of elements, were 0.31 eV off, and 0.11 eV too low on average. Works between other compounds, and the distance, are unchecked. About a fifth of the library was added after this comparison: most of its magnets, ordered alloys and semimetals, every crystal of over 24 atoms, and those with Pr, Nd or a noble gas.", "properties": {"work of separation": {"bar": "missed, with an error in a change of 1.18 J/m², against a bar of 0.45 and 1.44 for predicting no change", "least_change_taken_as_resolved": "1.45 J/m²"}, "contact potential": {"bar": "missed, with an error in a change of 0.41 eV, against a bar of 0.30 and 0.82 for predicting no change", "least_change_taken_as_resolved": "0.45 eV"}}}, "warnings": ["Only those faces of Ti₅Si₄ that have small cells were tried, so it may have one of lower energy.", "Nothing tests how far the two crystals would react in time, or whether this interface could be grown. Other faces, endings or oxygen contents can give very different values."], "caution": "Some of these results are doubtful; see the notes after them.", "substrate": {"formula": "VB2", "space_group": "P6/mmm", "lattice_lengths_A": [2.986, 2.986, 3.008], "face": "(10-12)", "cells_in_the_ending": 1, "outer_planes_before_relaxing": "V, B at 0.4 Å, B at 0.9 Å, V at 1.3 Å", "on_the_relaxed_bare_face": "each element's outermost atom lies at a depth of 0.0 Å for V and 0.3 Å for B", "bare_work_function_eV": 3.85}, "film": {"formula": "Ti5Si4", "space_group": "P4_12_12", "lattice_lengths_A": [6.679, 6.679, 12.144], "face": "(001)", "cells_in_the_ending": 1, "outer_planes_before_relaxing": "Ti, Ti at 0.4 Å, Si₂ at 0.9 Å, Ti₂ at 1.5 Å", "on_the_relaxed_bare_face": "each element's outermost atom lies at a depth of 0.0 Å for Ti and 0.4 Å for Si", "note": "The lattice lengths are the unstrained crystal's, and the bare levels the strained film's.", "bare_work_function_eV": 3.6}, "fit": "2 cells of Ti₅Si₄(001) on 5 of VB₂(10-12), with [100] along [4-2-2-3], in 89.3 Å² and 192 atoms; the film is strained by +0.1% and +0.0% in the plane and +0.1% along its normal", "values": {"work_of_separation_J_per_m2": 3.79, "shortest_distance_across_A": 2.03, "contact_potential_eV": -0.25}, "standard_errors": {"work_of_separation_J_per_m2": 0.03, "contact_potential_eV": 0.4, "shortest_distance_across_A": 0.04}, "definitions": {"work_of_separation_J_per_m2": "The energy to part the interface into two relaxed slabs, with the film still strained.", "shortest_distance_across_A": "The shortest distance between an atom of the substrate and one of the film.", "contact_potential_eV": "The film's work function less the substrate's, on the bare faces that join.", "standard_errors": "Rough allowances for tied endings, a field in a slab, charge in r²SCAN's bands or a semimetal's gap on the k-mesh. They aren't statistical, and leave out the method's own error."}, "search": ["the learned potential PET-MAD, with D3's dispersion, relaxed 96 placings of 6 pairs of endings, and has a work of separation of 4.29 J/m² for this one", "VB₂ ends, before relaxing and in one cell of its face, in V, B at 0.4 Å, B at 0.9 Å, V at 1.3 Å", "Ti₅Si₄ ends, before relaxing and in one cell of its face, in Ti, Ti at 0.4 Å, Si₂ at 0.9 Å, Ti₂ at 1.5 Å", "Ti₅Si₄ is chiral, and the search may have laid it in either hand"], "other_endings": ["in the same DFT with Ti₅Si₄ ending in Ti, Si₂ at 0.5 Å, Ti₂ at 1.1 Å, Si₂ at 1.8 Å, which ranks 0.05 J/m² behind: contact potential +0.56 eV and work of separation 3.73 J/m², with a bare work function of 4.41 eV for Ti₅Si₄ and Si–B nearest across (its joined cell's furthest atom, of Si, moved 1.91 Å; less sure, for a rearranged joined cell)", "in the same DFT with Ti₅Si₄ ending in Si, Ti at 0.4 Å, Ti at 0.8 Å, Ti at 1.2 Å (the cut goes through a plane of Si₂, and leaves it partly filled, with Si), which ranks 0.23 J/m² behind: contact potential +0.18 eV and work of separation 3.71 J/m², with a bare work function of 4.02 eV for Ti₅Si₄ and Si–B nearest across (its joined cell's furthest atom, of Si, moved 0.58 Å)", "another pair of endings ties with the first, in this ranking or in the potential's alone, so its values could have come first"], "bonding": "shortest distance across 2.03 Å (Si–B, the film's atom first); contacts within 1.17 times their covalent radii and 0.7 Å of both atoms' shortest: Si–B 3.4 per nm² at 2.03–2.22 Å, Ti–B 13.4 per nm² at 2.20–2.78 Å, Si–V 11.2 per nm² at 2.31–2.96 Å, Ti–V 11.2 per nm² at 2.43–3.12 Å", "structure": {"cell_A": [[2.986, 5.982, 0.0], [-11.942, 5.982, 0.0], [0.0, 0.0, 35.84]], "symbols": "B B V B B V B B V B B V B B V B B V B B V B B V B B V B B V B B V B B V B B V B B V B B V B B V B B V B B V B B V B B V B B V B B V B B V B B V B B V B B V B B V B B V B B V B B V B B V B B V B B V B B V B B V B B V B B V B B V B B V B B V Ti Si Si Ti Ti Si Si Ti Ti Ti Si Si Ti Ti Si Si Ti Ti Ti Si Si Ti Ti Si Si Ti Ti Ti Si Si Ti Ti Si Si Ti Ti Ti Si Si Ti Ti Si Si Ti Ti Ti Si Si Ti Ti Si Si Ti Ti Ti Si Si Ti Ti Si Si Ti Ti Ti Si Si Ti Ti Si Si Ti Ti", "substrate_atoms": 120, "positions_from_the_learned_potential_A": [[-5.97, 9.68, 6.89], [-7.46, 10.5, 7.11], [-7.46, 8.39, 7.7], [-7.46, 6.06, 7.86], [-8.96, 6.79, 8.33], [-8.96, 4.55, 8.93], [-5.97, 8.26, 9.33], [-7.46, 9.02, 9.76], [-7.46, 6.77, 10.18], [-7.46, 10.52, 10.62], [-8.96, 11.26, 11.04], [-5.97, 9.01, 11.48], [-5.97, 6.76, 11.9], [-7.47, 7.5, 12.33], [-10.45, 5.26, 12.75], [-7.47, 8.99, 13.16], [-8.97, 9.74, 13.64], [-5.98, 7.48, 14.04], [-8.95, 5.24, 14.45], [-7.44, 5.97, 14.92], [-7.44, 9.71, 15.17], [-7.43, 7.49, 15.88], [-8.93, 8.17, 16.32], [-8.93, 5.95, 16.43], [-5.97, 3.7, 6.89], [-7.46, 4.52, 7.11], [-4.48, 8.39, 7.7], [-4.48, 6.06, 7.86], [-5.97, 6.79, 8.33], [-5.97, 4.55, 8.93], [-2.99, 8.26, 9.33], [-4.48, 9.02, 9.76], [-4.48, 6.77, 10.18], [-7.46, 4.54, 10.62], [-8.96, 5.28, 11.04], [-5.97, 3.03, 11.48], [-2.98, 6.76, 11.9], [-4.48, 7.49, 12.32], [-7.46, 5.25, 12.75], [-4.48, 8.98, 13.19], [-5.96, 9.73, 13.59], [-3.0, 7.47, 14.02], [-5.97, 5.19, 14.5], [-4.49, 5.95, 14.92], [-4.5, 9.71, 15.27], [-4.54, 7.51, 15.72], [-6.01, 8.32, 16.44], [-5.91, 5.98, 16.54], [-2.99, 3.7, 6.89], [-4.48, 4.52, 7.11], [-4.48, 2.4, 7.7], [-1.49, 6.06, 7.86], [-2.99, 6.79, 8.33], [-2.99, 4.55, 8.93], [-2.99, 2.27, 9.33], [-4.48, 3.04, 9.76], [-1.49, 6.77, 10.18], [-4.48, 4.54, 10.62], [-5.97, 5.28, 11.04], [-2.99, 3.03, 11.48], [0.0, 6.76, 11.92], [-1.49, 7.49, 12.34], [-4.48, 5.24, 12.75], [-4.48, 2.99, 13.2], [-5.97, 3.73, 13.62], [-2.98, 1.51, 14.06], [-3.0, 5.22, 14.49], [-1.51, 5.97, 14.92], [-4.48, 3.68, 15.3], [-1.52, 7.47, 15.79], [-3.04, 8.24, 16.13], [-3.03, 6.05, 16.53], [-8.96, 9.68, 6.89], [1.49, 4.52, 7.11], [-10.45, 8.39, 7.7], [-10.45, 6.06, 7.86], [-0.0, 0.81, 8.33], [-8.96, 10.54, 8.93], [-8.96, 8.26, 9.33], [1.49, 3.04, 9.76], [-10.45, 6.77, 10.18], [1.49, 4.54, 10.62], [-0.0, 5.28, 11.04], [-8.96, 9.01, 11.48], [-8.96, 6.77, 11.9], [-10.45, 7.51, 12.35], [1.5, 5.26, 12.79], [1.49, 3.01, 13.24], [0.01, 3.75, 13.68], [-8.94, 7.5, 14.05], [-8.96, 11.23, 14.55], [-10.44, 6.0, 14.93], [1.52, 3.75, 15.44], [-10.43, 7.51, 15.89], [0.03, 2.3, 16.37], [-11.88, 6.07, 16.65], [0.0, 3.7, 6.89], [-1.49, 4.52, 7.11], [-1.49, 2.4, 7.7], [1.49, 6.06, 7.86], [-0.0, 6.79, 8.33], [0.0, 4.55, 8.93], [-0.0, 2.27, 9.33], [-1.49, 3.04, 9.76], [-1.49, 0.79, 10.18], [-1.49, 4.54, 10.62], [-2.99, 5.28, 11.04], [0.0, 3.03, 11.48], [0.0, 0.78, 11.92], [-1.49, 1.52, 12.35], [-1.49, 5.24, 12.77], [-1.49, 3.0, 13.23], [-2.99, 3.73, 13.64], [0.0, 1.53, 14.09], [0.01, 5.23, 14.54], [1.51, 6.01, 14.99], [-1.53, 3.74, 15.36], [-1.47, 1.54, 15.97], [-3.02, 2.19, 16.38], [-0.01, 6.02, 16.53], [-0.17, 0.93, 28.85], [0.34, 6.11, 28.95], [-3.72, 4.74, 28.56], [1.3, 3.97, 28.11], [-3.18, 2.4, 28.05], [-0.83, 2.81, 27.39], [-2.58, 8.03, 27.32], [-1.67, 5.44, 27.05], [1.25, 6.41, 26.53], [-10.82, 7.36, 26.09], [0.28, 4.11, 25.77], [-0.92, 7.69, 25.63], [-1.81, 2.83, 25.03], [-9.31, 10.34, 24.98], [-2.95, 4.99, 24.46], [-0.61, 0.79, 24.26], [-0.29, 5.87, 23.9], [0.68, 2.95, 23.51], [-4.32, 3.01, 23.12], [-1.65, 3.91, 22.68], [1.97, 5.14, 22.58], [-2.86, 6.0, 21.96], [-1.36, 1.57, 21.94], [-0.73, 7.21, 21.3], [-10.8, 7.81, 21.24], [0.16, 4.55, 20.84], [-2.77, 3.54, 20.25], [-2.96, 8.48, 20.27], [-1.73, 5.95, 19.51], [-0.51, 2.27, 19.68], [0.53, 7.0, 18.86], [-4.16, 5.64, 18.97], [1.61, 4.79, 18.19], [-3.15, 3.84, 17.55], [-0.71, 4.02, 17.95], [-1.82, 8.05, 17.92], [-6.14, 3.92, 28.85], [-5.63, 9.1, 28.95], [-9.69, 7.73, 28.56], [-4.67, 6.96, 28.11], [-9.15, 5.39, 28.05], [-6.81, 5.8, 27.39], [-8.55, 11.02, 27.32], [-7.65, 8.43, 27.05], [-4.72, 9.4, 26.53], [-4.85, 4.37, 26.09], [-5.69, 7.1, 25.77], [-6.89, 10.68, 25.63], [-7.78, 5.82, 25.03], [-3.33, 7.35, 24.98], [-8.92, 7.98, 24.46], [-6.58, 3.78, 24.26], [-6.26, 8.86, 23.9], [-5.29, 5.94, 23.51], [-10.29, 6.01, 23.12], [-7.62, 6.87, 22.78], [-4.01, 8.08, 22.62], [-8.82, 9.02, 22.15], [-7.33, 4.51, 21.98], [-6.69, 10.12, 21.43], [-4.9, 4.77, 21.24], [-5.9, 7.46, 20.97], [-8.75, 6.47, 20.56], [-8.74, 11.52, 20.16], [-8.01, 8.87, 19.83], [-6.57, 5.19, 19.6], [-5.57, 9.78, 18.99], [-10.3, 8.21, 18.24], [-4.45, 7.83, 17.81], [-9.91, 5.82, 18.5], [-7.3, 7.18, 18.22], [-7.98, 9.8, 17.52]], "relaxed_positions_A": [[-5.97, 9.68, 6.89], [-7.46, 10.5, 7.11], [-7.46, 8.39, 7.7], [-7.46, 6.06, 7.86], [-8.96, 6.79, 8.33], [-8.96, 4.55, 8.93], [-5.97, 8.26, 9.33], [-7.46, 9.02, 9.76], [-7.46, 6.77, 10.18], [-7.46, 10.52, 10.62], [-8.96, 11.26, 11.04], [-5.97, 9.01, 11.48], [-5.98, 6.77, 11.91], [-7.47, 7.51, 12.33], [-10.45, 5.28, 12.77], [-7.47, 9.0, 13.18], [-8.97, 9.75, 13.67], [-5.99, 7.49, 14.05], [-8.96, 5.25, 14.48], [-7.45, 5.98, 14.94], [-7.45, 9.71, 15.21], [-7.43, 7.5, 15.89], [-8.93, 8.2, 16.34], [-8.94, 5.98, 16.47], [-5.97, 3.7, 6.89], [-7.46, 4.52, 7.11], [-4.48, 8.39, 7.7], [-4.48, 6.06, 7.86], [-5.97, 6.79, 8.33], [-5.97, 4.55, 8.93], [-2.99, 8.26, 9.33], [-4.48, 9.02, 9.76], [-4.48, 6.77, 10.18], [-7.46, 4.54, 10.62], [-8.96, 5.28, 11.04], [-5.97, 3.03, 11.48], [-2.99, 6.76, 11.9], [-4.49, 7.5, 12.32], [-7.46, 5.26, 12.76], [-4.48, 8.99, 13.19], [-5.97, 9.74, 13.61], [-3.0, 7.47, 14.02], [-5.98, 5.21, 14.51], [-4.5, 5.97, 14.91], [-4.5, 9.72, 15.28], [-4.54, 7.52, 15.74], [-5.99, 8.32, 16.45], [-5.92, 6.0, 16.55], [-2.99, 3.7, 6.89], [-4.48, 4.52, 7.11], [-4.48, 2.4, 7.7], [-1.49, 6.06, 7.86], [-2.99, 6.79, 8.33], [-2.99, 4.55, 8.93], [-2.99, 2.27, 9.33], [-4.48, 3.04, 9.76], [-1.49, 6.77, 10.18], [-4.48, 4.54, 10.62], [-5.97, 5.28, 11.04], [-2.99, 3.03, 11.48], [0.0, 6.76, 11.92], [-1.49, 7.5, 12.34], [-4.48, 5.25, 12.77], [-4.48, 3.0, 13.2], [-5.98, 3.74, 13.63], [-3.0, 1.51, 14.06], [-3.0, 5.23, 14.5], [-1.51, 5.97, 14.94], [-4.49, 3.68, 15.32], [-1.53, 7.47, 15.79], [-3.05, 8.26, 16.14], [-3.06, 6.05, 16.52], [-8.96, 9.68, 6.89], [1.49, 4.52, 7.11], [-10.45, 8.39, 7.7], [-10.45, 6.06, 7.86], [-0.0, 0.81, 8.33], [-8.96, 10.54, 8.93], [-8.96, 8.26, 9.33], [1.49, 3.04, 9.76], [-10.45, 6.77, 10.18], [1.49, 4.54, 10.62], [-0.0, 5.28, 11.04], [-8.96, 9.01, 11.48], [-8.96, 6.77, 11.91], [-10.45, 7.52, 12.36], [1.49, 5.27, 12.79], [1.49, 3.02, 13.25], [0.0, 3.75, 13.7], [-8.94, 7.51, 14.08], [-8.96, 11.24, 14.58], [-10.45, 6.01, 14.97], [1.51, 3.77, 15.47], [-10.44, 7.54, 15.92], [0.02, 2.34, 16.39], [-11.89, 6.11, 16.67], [0.0, 3.7, 6.89], [-1.49, 4.52, 7.11], [-1.49, 2.4, 7.7], [1.49, 6.06, 7.86], [-0.0, 6.79, 8.33], [0.0, 4.55, 8.93], [-0.0, 2.27, 9.33], [-1.49, 3.04, 9.76], [-1.49, 0.79, 10.18], [-1.49, 4.54, 10.62], [-2.99, 5.28, 11.04], [0.0, 3.03, 11.48], [0.0, 0.79, 11.92], [-1.49, 1.53, 12.36], [-1.49, 5.25, 12.78], [-1.49, 3.01, 13.24], [-2.99, 3.73, 13.66], [0.0, 1.53, 14.1], [0.01, 5.24, 14.55], [1.51, 6.03, 15.0], [-1.54, 3.74, 15.4], [-1.48, 1.55, 15.99], [-3.04, 2.2, 16.38], [-0.01, 6.04, 16.53], [-0.12, 0.94, 28.95], [0.38, 6.12, 29.04], [-3.67, 4.75, 28.66], [1.35, 3.98, 28.2], [-3.13, 2.41, 28.14], [-0.79, 2.82, 27.48], [-2.53, 8.04, 27.42], [-1.63, 5.45, 27.14], [1.29, 6.42, 26.63], [-10.78, 7.38, 26.19], [0.33, 4.13, 25.86], [-0.88, 7.7, 25.73], [-1.76, 2.85, 25.13], [-9.26, 10.35, 25.08], [-2.9, 5.0, 24.55], [-0.57, 0.8, 24.36], [-0.25, 5.88, 24.0], [0.73, 2.97, 23.61], [-4.27, 3.03, 23.22], [-1.62, 3.93, 22.78], [2.02, 5.16, 22.66], [-2.81, 6.01, 22.07], [-1.29, 1.59, 22.02], [-0.67, 7.2, 21.45], [-10.77, 7.82, 21.32], [0.17, 4.58, 20.95], [-2.72, 3.55, 20.37], [-2.86, 8.5, 20.39], [-1.69, 6.0, 19.69], [-0.48, 2.3, 19.74], [0.53, 7.05, 18.92], [-4.08, 5.63, 19.05], [1.6, 4.85, 18.23], [-3.16, 3.82, 17.58], [-0.73, 4.1, 18.03], [-1.84, 7.96, 17.96], [-6.09, 3.93, 28.95], [-5.59, 9.11, 29.04], [-9.64, 7.74, 28.66], [-4.62, 6.97, 28.2], [-9.1, 5.4, 28.14], [-6.76, 5.81, 27.48], [-8.5, 11.03, 27.42], [-7.6, 8.44, 27.14], [-4.68, 9.42, 26.63], [-4.81, 4.39, 26.19], [-5.64, 7.12, 25.86], [-6.85, 10.69, 25.73], [-7.73, 5.84, 25.13], [-3.29, 7.36, 25.08], [-8.87, 7.99, 24.55], [-6.54, 3.8, 24.36], [-6.22, 8.87, 24.0], [-5.24, 5.96, 23.61], [-10.24, 6.02, 23.22], [-7.57, 6.9, 22.86], [-3.98, 8.1, 22.7], [-8.77, 9.03, 22.22], [-7.28, 4.54, 22.06], [-6.64, 10.15, 21.49], [-4.86, 4.79, 21.33], [-5.87, 7.5, 21.04], [-8.69, 6.49, 20.63], [-8.74, 11.54, 20.22], [-7.94, 8.9, 19.88], [-6.52, 5.21, 19.66], [-5.53, 9.85, 18.95], [-10.28, 8.26, 18.29], [-4.49, 7.79, 17.94], [-9.92, 5.87, 18.56], [-7.3, 7.2, 18.25], [-8.01, 9.86, 17.57]], "largest_force_eV_per_A": 0.043}, "notes_on_the_results": {"warnings": ["The joined cell has rearranged, moving an atom of Si in Ti₅Si₄ by 1.2 Å, and another search could end elsewhere."]}, "run_times": ["structure search with the learned potential PET-MAD and D3 (192 atoms): 800 s on 16 vCPUs (AMD EPYC).", "r²SCAN+rVV10 relaxation of a slab in our DFT code, 7 runs (72 to 192 atoms): 108 to 1,198 s each on 16 vCPUs (AMD EPYC).", "r²SCAN+rVV10 single point of a slab in our DFT code, 3 runs (192 atoms): 197 to 242 s each on 60 vCPUs (AMD EPYC, Intel Xeon).", "r²SCAN+rVV10 single point of a slab in our DFT code, 4 runs (72 to 120 atoms): 67 to 106 s each on 16 vCPUs (AMD EPYC)."]}